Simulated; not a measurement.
{"film": "amorphous In–Ga–Zn oxide (In:Ga:Zn = 1:3:6)", "defect": "an oxygen vacancy", "method": "Plane-wave PAW DFT in VASP 6.6.1, with the potentials In_d, Ga_d_GW, Zn, O and H, at 450 eV, in a periodic amorphous cell of about 72 metal atoms, made self-consistent at the one k-point (¼, ¼, ¼). Each run begins with a rough one in PBEsol, which in a charged cell gives a BRMIX warning, as it starts from neutral atoms. Every run is a single point at a structure that r²SCAN relaxed in our DFT code, in a cell that a learned potential had quenched. A defect's structure is a minimum from a search about one site. It needn't be the lowest there, nor its charge the stable one. The cell has one defect for about 100 O, and a uniform background cancels any charge. Its O are matched to the perfect film's by the least movement, which also names any vacant site, and a distance from the defect is from the nearest of that site and its H. r²SCAN and LAK are meta-GGAs, and HSE06 is a screened hybrid. A hyperfine coupling, as ESR or ENDOR sees it, is between the cell's one unpaired electron and a nucleus, with the atoms at rest, scalar relativity and no spin–orbit coupling. It has an isotropic (Fermi contact) part and a dipolar one, and its principal values include both. The core's polarisation is included for O, and left out for the metals. The nuclear g-factors are 5.586 for ¹H, −0.758 for ¹⁷O, 1.231 for ¹¹⁵In, 1.344 for ⁶⁹Ga and 0.350 for ⁶⁷Zn, from PySCF's table. An atom's spin is that within its own sphere, so the atoms' spins add up to less than one, and H's small sphere holds only about 37% of a neutral H atom's. The spread is the share of the atoms over which the spin lies, by the participation ratio of their spins' sizes. The pattern's standard deviation is that in field of all the ESR lines together, resolved splittings included, from the couplings of all the cell's In, Ga and H, taken as those isotopes, over all directions, at a g of 2 and in a much greater field. It isn't one line's width, and where one nucleus gives most of it, ESR may see separate lines. In, Ga and Zn count as bonded to O within 2.65, 2.35 and 2.5 Å, and to H within 2.45, 2.2 and 2.25, and H to O within 1.3.", "film's_making": "The film is modelled by 8 cubic, periodic and stoichiometric cells of 154 atoms, with no surface and no hydrogen of their own. A learned potential cooled each from a melt, at 10 K/ps from 1,900 to 700 K, at no pressure. r²SCAN relaxed the cells to zero pressure, though a cube keeps a shear stress of about 1 GPa, and aged them: it put a vacancy (neutral, and +2) or a proton at each O, or a hydride beside each metal atom, relaxed, undid that and relaxed again, and kept any form that was over 0.04 eV lower with no O–O or metal–metal bond. A wider search can still find lower ones. A sputtered or ALD film isn't made so, and its structure may differ.", "known_errors": "Such a form is almost never the stable one, and many sites have none. Of about 2,100, 99% lay over the mean of the two neighbouring charges in HSE06, and a neutral H atom by 1.7 to 3.2 eV. In eight small radicals in r²SCAN, each element's largest principal values were on average within 3% of those of PySCF with all electrons. In another, whose spin lies in a p orbital of O, r²SCAN's isotropic part there was 50% too large, and HSE06's 4%. At a Zn with spin in its d shell, the core's term that is left out can exceed the isotropic coupling. In six defects' cells in r²SCAN, four k-points moved the largest isotropic coupling by at most 3%, though in three the gap closed, so a larger cell, which wasn't tried, might not hold the electron so. LAK's and HSE06's values are at r²SCAN's structure, and would differ at their own. No second code has repeated a film.", "lab_check": "Against the largest principal values at ten nuclei, of interstitial Zn in ZnSe, H in CaF₂, muonium in MgO and the radicals ZnH, GaO and InO, HSE06's median miss was 5%, with eight within 30%, which passes our bars of 15% and three quarters. r²SCAN's was 5%, and LAK's 6%. But the only Ga and In among them, in GaO and InO, were 46 and 68% too small in HSE06, 30 and 44% in r²SCAN, and 10 and 12% in LAK. We found no measured coupling of a vacancy, or in a film.", "series": "Hyperfine couplings: oxygen vacancies in amorphous In–Ga–Zn oxide (In:Ga:Zn = 1:3:6)", "cell": {"name": "cell 5, site 132", "atoms_with_no_defect": "In7 Ga21 Zn42 O84", "side_Å": 12.36, "film's_density_g/cm³": 5.44}, "charge": "+1", "metals_about_the_vacant_site_in_the_perfect_film": "InGaZn2", "atoms_within_4_Å_of_the_defect_or_described_below,_by_their_numbers_in_this_cell,_xyz_in_Å": "the vacant site: 0.00 0.00 0.00; Zn 63: 0.11 -0.07 1.80; Zn 48: 1.12 -1.26 -0.78; O 82: -1.22 0.65 -1.69; Ga 26: -2.27 0.58 -0.14; In 6: 0.51 1.79 -1.61; O 148: -1.87 0.51 1.66; O 81: 2.12 1.83 -0.26; Zn 68: -1.51 -2.39 0.20; O 116: 1.64 -0.52 -2.47; O 114: 0.09 -2.90 -0.85; O 109: -2.81 -1.14 -0.51; O 75: 0.42 1.73 2.63; O 98: -0.29 3.30 -0.26; O 137: 2.51 -0.87 2.04; Zn 65: 1.82 2.59 1.56; O 96: 0.15 -1.15 3.38; Zn 62: -2.48 -0.68 -2.59; O 117: 2.82 -2.40 -0.46; Zn 41: -1.51 2.22 2.66; O 76: -3.21 2.18 -0.34; Ga 19: 3.22 2.95 -1.27", "electrons": "one more than O²⁻, OH⁻, H⁻ and H₂ need", "spin's_spread": {"r²SCAN": 0.064, "LAK": 0.063, "HSE06": 0.057}, "atom_with_the_most_spin_in_its_sphere": {"r²SCAN": "Zn 63", "LAK": "Zn 63", "HSE06": "Zn 63"}, "nuclei,_which_are_any_H_and_the_atoms_with_the_most_spin_or_contact_density": [{"nucleus": "⁶⁷Zn of atom 63", "neighbours": "O at 1.92, 2.00 and 2.07 Å; nearest metal Ga at 2.89 Å", "from_the_defect_Å": 1.8, "in_the_perfect_film": "O at 1.90, 1.92, 1.99 and 2.08 Å; nearest metal Zn at 2.83 Å", "moved_from_there_Å": 0.18, "spin_in_s,_p_and_d": {"r²SCAN": "0.063 0.051 0.001", "LAK": "0.065 0.053 -0.001", "HSE06": "0.067 0.052 0.001"}, "isotropic_coupling_MHz": {"r²SCAN": 288, "LAK": 285, "HSE06": 292}, "principal_values_MHz": {"r²SCAN": [278, 280, 305], "LAK": [274, 276, 303], "HSE06": [283, 284, 310]}}, {"nucleus": "⁶⁷Zn of atom 48", "neighbours": "O at 1.91, 1.94 and 2.08 Å; nearest metal Zn at 3.00 Å", "from_the_defect_Å": 1.86, "in_the_perfect_film": "O at 1.92, 1.95, 1.97 and 2.02 Å; nearest metal Zn at 2.96 Å", "moved_from_there_Å": 0.13, "spin_in_s,_p_and_d": {"r²SCAN": "0.054 0.049 0.004", "LAK": "0.054 0.051 0.004", "HSE06": "0.056 0.050 0.004"}, "isotropic_coupling_MHz": {"r²SCAN": 243, "LAK": 235, "HSE06": 245}, "principal_values_MHz": {"r²SCAN": [233, 236, 261], "LAK": [225, 227, 254], "HSE06": [235, 237, 263]}}, {"nucleus": "¹⁷O of atom 114", "neighbours_(and_how_many_O_each_metal_has)": "Zn at 1.94 Å (3 O), Zn at 1.97 Å (4 O), Zn at 2.00 Å (4 O), Zn at 2.12 Å (5 O)", "from_the_defect_Å": 3.02, "in_the_perfect_film": "Zn at 1.95 Å (4 O), Zn at 1.97 Å (4 O), Zn at 1.98 Å (4 O), Zn at 2.09 Å (5 O)", "moved_from_there_Å": 0.12, "spin_in_s,_p_and_d": {"r²SCAN": "0.005 0.049 0.000", "LAK": "0.005 0.053 0.000", "HSE06": "0.006 0.047 0.000"}, "isotropic_coupling_MHz": {"r²SCAN": -47.5, "LAK": -48.8, "HSE06": -47.7}, "principal_values_MHz": {"r²SCAN": [-37.7, -37.8, -66.8], "LAK": [-39.3, -39.4, -67.8], "HSE06": [-38.0, -38.1, -66.8]}}, {"nucleus": "¹⁷O of atom 137", "neighbours_(and_how_many_O_each_metal_has)": "Ga at 1.87 Å (4 O), Ga at 1.97 Å (5 O), Ga at 2.01 Å (5 O)", "from_the_defect_Å": 3.34, "in_the_perfect_film": "Ga at 1.86 Å (4 O), Ga at 1.97 Å (5 O), Ga at 2.00 Å (5 O)", "moved_from_there_Å": 0.02, "spin_in_s,_p_and_d": {"r²SCAN": "0.005 0.037 0.000", "LAK": "0.005 0.039 0.000", "HSE06": "0.005 0.033 0.000"}, "isotropic_coupling_MHz": {"r²SCAN": -43.3, "LAK": -44.9, "HSE06": -42.9}, "principal_values_MHz": {"r²SCAN": [-36.0, -36.1, -57.8], "LAK": [-37.6, -37.7, -59.5], "HSE06": [-36.0, -36.1, -56.5]}}, {"nucleus": "⁶⁷Zn of atom 68", "neighbours": "O at 1.94, 1.97, 1.97 and 2.15 Å; nearest metal Ga at 2.73 Å", "from_the_defect_Å": 2.83, "in_the_perfect_film": "O at 1.92, 1.96, 1.97 and 2.16 Å; nearest metal Ga at 2.73 Å", "moved_from_there_Å": 0.07, "spin_in_s,_p_and_d": {"r²SCAN": "-0.001 0.001 0.007", "LAK": "-0.002 0.000 0.007", "HSE06": "0.000 0.002 0.005"}, "isotropic_coupling_MHz": {"r²SCAN": -5.1, "LAK": -8.2, "HSE06": -2.6}, "principal_values_MHz": {"r²SCAN": [-2.6, -5.9, -6.8], "LAK": [-5.5, -9.1, -10.0], "HSE06": [-0.1, -3.5, -4.3]}}, {"nucleus": "⁶⁹Ga of atom 19", "neighbours": "O at 1.85, 1.86, 1.87 and 1.91 Å; nearest metal Zn at 2.83 Å", "from_the_defect_Å": 4.55, "in_the_perfect_film": "O at 1.84, 1.85, 1.87 and 1.89 Å; nearest metal Zn at 2.85 Å", "moved_from_there_Å": 0.07, "spin_in_s,_p_and_d": {"r²SCAN": "0.002 0.002 0.000", "LAK": "0.002 0.002 0.000", "HSE06": "0.002 0.002 0.000"}, "isotropic_coupling_MHz": {"r²SCAN": 48.0, "LAK": 44.8, "HSE06": 40.9}, "principal_values_MHz": {"r²SCAN": [46.2, 46.5, 51.2], "LAK": [42.8, 43.2, 48.4], "HSE06": [39.2, 39.5, 43.8]}}], "ESR_pattern's_standard_deviation_mT": {"whole": {"r²SCAN": 4.2, "LAK": 2.7, "HSE06": 3.6}, "without_the_nucleus_that_adds_most": {"r²SCAN": 3.1, "LAK": 2.0, "HSE06": 2.5}}, "run_times": ["r²SCAN single point with spin, and hyperfine couplings, in VASP (153 atoms): 2,296 s on 16 vCPUs (Intel Xeon).", "LAK single point with spin, and hyperfine couplings, in VASP (153 atoms): 1,240 s on 16 vCPUs (AMD EPYC).", "HSE06 single point with spin, and hyperfine couplings, in VASP (153 atoms): 4,461 s on 32 vCPUs (AMD EPYC)."]}